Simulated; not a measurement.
{"series": "recombinative desorption, as the reaction changes (crystal: Si; face: (111); cover of the other sites: H; site: two neighbouring top atoms)", "what_changes": "the reaction", "about": "These values are gathered from the members' own records, and the series may have further members that aren't given here. A pair of members is compared in the methods that have both. The methods disagree on it if two put it in opposite orders, each by more than any stated margin, and it's otherwise too close to tell if one is within that margin. Signs are counted likewise. A percentage is null where the mean size is within the margin. Agreement between methods doesn't show that they're right.", "quantities": [{"quantity": "the largest rise on the whole way from the reactants to the products, any desorption included, in eV", "methods_and_checks": ["Plane-wave PAW DFT on slabs in VASP 6.6.1, with no zero-point terms. A learned potential proposed the structures, r²SCAN+rVV10 converged them, and any other method is a single point on those. This sort of step missed our check against measurements. Against 6 measured barriers to the desorption of H₂ from Si, Ge and diamond, and of HCl and HBr from Ge, with zero-point terms added and the lowest of our mechanisms for each, r²SCAN+rVV10 was off by 0.33 eV on average (15% of their mean size), and too high in 4. On the same structures the error was 0.34 eV (15%) in HSE06-D3(BJ), 0.43 eV (19%) in rev-vdW-DF2, 0.49 eV (21%) in RPBE. Of 8 differences over 0.3 eV between those cases, r²SCAN+rVV10 had the right sign in 8, and was off by 0.63 eV (39%) on average. Most of the references rest on desorption peaks with an assumed prefactor, and are uncertain by about 15%. The largest misses, on diamond, are each for one mechanism. These checks, and any counts of repeated searches, are from calculations in our DFT code, another code. On our DFT code's structures for 81 cases, VASP's barriers and energies differed from that code's by a mean 0.016 eV in r²SCAN+rVV10 (1.4% of their mean size), by 0.009 eV or less in HSE06-D3(BJ) and RPBE (under 1%), and by 0.031 eV in rev-vdW-DF2 (3%). In the 38 quickest of 64 cases that were repeated whole, r²SCAN+rVV10's values differed by a median 0.013 eV (1%). But three of those searches ended with another path or site, and had values up to fourfold, or 1.5 eV, apart. RPBE has no dispersion term, so can put a state that dispersion binds, as it does a large adsorbed molecule, far too high. The methods' agreement is therefore also counted without it."], "members": [{"member": "Br* + H* → HBr(g), at two neighbouring top atoms (Si–Br and Si–H)", "r²SCAN+rVV10": 3.29, "HSE06-D3(BJ)": 3.31, "rev-vdW-DF2": 3.28, "RPBE": 2.88}, {"member": "CH₃* + H* → CH₄(g), at two neighbouring top atoms (Si–CH₃ and Si–H)", "note": "Its own record lists a doubt.", "r²SCAN+rVV10": 3.15, "HSE06-D3(BJ)": 3.15, "rev-vdW-DF2": 2.92, "RPBE": 2.99}], "agreement": {"margin": 0.03, "all methods but RPBE": {"on_each_member's_sign": {"agree": 2, "disagree": 0}, "on_each_pair's_order": {"agree": 1, "disagree": 0}}, "all methods": {"on_each_member's_sign": {"agree": 2, "disagree": 0}, "on_each_pair's_order": {"agree": 0, "disagree": 1}}, "HSE06-D3(BJ) against r²SCAN+rVV10": {"on_each_member's_sign": {"agree": 2, "disagree": 0}, "on_each_pair's_order": {"agree": 1, "disagree": 0}, "mean_difference": 0.01, "mean_absolute_difference_as_percent_of_the_mean_size": 0.3, "mean_absolute_difference_in_changes_between_members_as_percent_of_their_mean_size": 14.3}, "rev-vdW-DF2 against r²SCAN+rVV10": {"on_each_member's_sign": {"agree": 2, "disagree": 0}, "on_each_pair's_order": {"agree": 1, "disagree": 0}, "mean_difference": -0.12, "mean_absolute_difference_as_percent_of_the_mean_size": 3.7, "mean_absolute_difference_in_changes_between_members_as_percent_of_their_mean_size": 157.1}, "RPBE against r²SCAN+rVV10": {"on_each_member's_sign": {"agree": 2, "disagree": 0}, "on_each_pair's_order": {"agree": 0, "disagree": 1}, "mean_difference": -0.285, "mean_absolute_difference_as_percent_of_the_mean_size": 8.9, "mean_absolute_difference_in_changes_between_members_as_percent_of_their_mean_size": 178.6}}}, {"quantity": "the reaction energy, in eV", "methods_and_checks": ["Plane-wave PAW DFT on slabs in VASP 6.6.1, with no zero-point terms. A learned potential proposed the structures, r²SCAN+rVV10 converged them, and any other method is a single point on those. This sort of step missed our check against measurements. Against 6 measured barriers to the desorption of H₂ from Si, Ge and diamond, and of HCl and HBr from Ge, with zero-point terms added and the lowest of our mechanisms for each, r²SCAN+rVV10 was off by 0.33 eV on average (15% of their mean size), and too high in 4. On the same structures the error was 0.34 eV (15%) in HSE06-D3(BJ), 0.43 eV (19%) in rev-vdW-DF2, 0.49 eV (21%) in RPBE. Of 8 differences over 0.3 eV between those cases, r²SCAN+rVV10 had the right sign in 8, and was off by 0.63 eV (39%) on average. Most of the references rest on desorption peaks with an assumed prefactor, and are uncertain by about 15%. The largest misses, on diamond, are each for one mechanism. These checks, and any counts of repeated searches, are from calculations in our DFT code, another code. On our DFT code's structures for 81 cases, VASP's barriers and energies differed from that code's by a mean 0.016 eV in r²SCAN+rVV10 (1.4% of their mean size), by 0.009 eV or less in HSE06-D3(BJ) and RPBE (under 1%), and by 0.031 eV in rev-vdW-DF2 (3%). In the 38 quickest of 64 cases that were repeated whole, r²SCAN+rVV10's values differed by a median 0.013 eV (1%). But three of those searches ended with another path or site, and had values up to fourfold, or 1.5 eV, apart. RPBE has no dispersion term, so can put a state that dispersion binds, as it does a large adsorbed molecule, far too high. The methods' agreement is therefore also counted without it."], "members": [{"member": "Br* + H* → HBr(g), at two neighbouring top atoms (Si–Br and Si–H)", "r²SCAN+rVV10": 3.29, "HSE06-D3(BJ)": 3.31, "rev-vdW-DF2": 3.28, "RPBE": 2.81}, {"member": "CH₃* + H* → CH₄(g), at two neighbouring top atoms (Si–CH₃ and Si–H)", "note": "Its own record lists a doubt.", "r²SCAN+rVV10": 2.13, "HSE06-D3(BJ)": 2.13, "rev-vdW-DF2": 2.14, "RPBE": 1.71}], "agreement": {"margin": 0.03, "all methods but RPBE": {"on_each_member's_sign": {"agree": 2, "disagree": 0}, "on_each_pair's_order": {"agree": 1, "disagree": 0}}, "all methods": {"on_each_member's_sign": {"agree": 2, "disagree": 0}, "on_each_pair's_order": {"agree": 1, "disagree": 0}}, "HSE06-D3(BJ) against r²SCAN+rVV10": {"on_each_member's_sign": {"agree": 2, "disagree": 0}, "on_each_pair's_order": {"agree": 1, "disagree": 0}, "mean_difference": 0.01, "mean_absolute_difference_as_percent_of_the_mean_size": 0.4, "mean_absolute_difference_in_changes_between_members_as_percent_of_their_mean_size": 1.7}, "rev-vdW-DF2 against r²SCAN+rVV10": {"on_each_member's_sign": {"agree": 2, "disagree": 0}, "on_each_pair's_order": {"agree": 1, "disagree": 0}, "mean_difference": 0.0, "mean_absolute_difference_as_percent_of_the_mean_size": 0.4, "mean_absolute_difference_in_changes_between_members_as_percent_of_their_mean_size": 1.7}, "RPBE against r²SCAN+rVV10": {"on_each_member's_sign": {"agree": 2, "disagree": 0}, "on_each_pair's_order": {"agree": 1, "disagree": 0}, "mean_difference": -0.45, "mean_absolute_difference_as_percent_of_the_mean_size": 16.6, "mean_absolute_difference_in_changes_between_members_as_percent_of_their_mean_size": 5.2}}}]}